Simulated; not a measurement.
{"formula": "Sm2SCl4", "space_group": "C2/c", "property": "Seebeck coefficient against doping and temperature", "of": {"carriers": "electrons"}, "method": {"name": "Boltzmann equation at a constant relaxation time, on HSE06's bands without spin–orbit coupling, as our own script fitted them to its levels and r²SCAN's", "program": "Our DFT code and BoltzTraP2 26.3.1", "known_error": "In our only tests with gaps over 1 eV in r²SCAN, on three oxides and TiCoSb, whose gaps reach 2.2 eV, it fell short of all 14 measured coefficients, typically by a third. Those tests were with spin–orbit coupling."}, "notes": ["BoltzTraP2 interpolated the bands from 239 k-points that symmetry leaves distinct, and misses further points near the edges by about 1 meV.", "Each mass is that of one parabolic band with as many electrons and the same conductivity or Seebeck coefficient.", "The values without an axis are for grains of all orientations side by side. In so low a symmetry the axes are the conductivity's principal ones, which are found anew at each doping and temperature.", "While one sign of carrier conducts, the coefficient depends on how the relaxation time changes with energy, and not on its length. The second set of values has scattering in proportion to the density of states, which in doped crystals missed measurements by more, nearly always falling short, and sometimes had the wrong sign.", "The highest power factor is sought among the dopings of 10¹⁷ to 10²¹ per cm³ that give the coefficient the carriers' own sign, and leave the Fermi level within 0.5 eV of the gap.", "Doping only moves the Fermi level in the static crystal's bands, which is crude at 10²¹ per cm³. Phonon drag and polarons are left out, and whether the crystal can be so doped or so heated isn't calculated.", "The remaining notes are on the crystal's structure and ground state.", "Sm is calculated as trivalent, with its 4f electrons held in the core, so their moment and levels are left out. Its PAW file is pslibrary's, regenerated with an added f projector that was set by agreement with VASP.", "Sm's empty 4f level may really lie below the conduction band, and narrow the gap.", "The gap in r²SCAN is usually too narrow, unless a real 4f level lies inside it."], "caution": "Some of these results are doubtful; see the notes after them.", "values": {"net_doping_per_cm3": [1e+18, 1e+19, 1e+20, 1e+21], "seebeck_coefficient_microvolt_per_K": {"300 K": [-665, -467, -274, -109], "600 K": [-748, -550, -352, -161], "900 K": [-780, -582, -384, -185]}, "seebeck_coefficient_with_scattering_by_density_of_states_microvolt_per_K": {"300 K": [-590, -392, -202, -56], "600 K": [-692, -494, -298, -120], "900 K": [-748, -549, -352, -165]}, "seebeck_coefficient_by_axis_microvolt_per_K": {"best conducting": {"300 K": [-662, -465, -272, -109], "600 K": [-746, -547, -350, -158], "900 K": [-776, -578, -380, -181]}, "second": {"300 K": [-664, -466, -271, -99], "600 K": [-745, -547, -349, -159], "900 K": [-782, -584, -386, -189]}, "third": {"300 K": [-685, -487, -296, -127], "600 K": [-769, -571, -373, -179], "900 K": [-800, -602, -404, -205]}}, "conductivity_over_relaxation_time_1e18_per_ohm_m_s": {"300 K": [0.018, 0.18, 1.8, 15], "600 K": [0.013, 0.13, 1.3, 12], "900 K": [0.01, 0.1, 1.0, 9.3]}, "conductivity_over_relaxation_time_by_axis_1e18_per_ohm_m_s": {"best conducting": {"300 K": [0.038, 0.38, 3.7, 31], "600 K": [0.028, 0.28, 2.8, 24], "900 K": [0.022, 0.21, 2.1, 19]}, "second": {"300 K": [0.011, 0.11, 1.1, 8.8], "600 K": [0.0079, 0.079, 0.78, 6.8], "900 K": [0.0061, 0.061, 0.61, 5.5]}, "third": {"300 K": [0.0047, 0.047, 0.46, 4.6], "600 K": [0.0041, 0.041, 0.41, 3.9], "900 K": [0.0036, 0.036, 0.35, 3.3]}}, "fermi_level_above_the_conduction_band_bottom_eV": {"300 K": [-0.13, -0.07, -0.01, 0.08], "600 K": [-0.33, -0.21, -0.09, 0.04], "900 K": [-0.55, -0.38, -0.19, 0.0]}, "conductivity_mass_in_electron_masses": {"300 K": [1.6, 1.6, 1.6, 1.9], "600 K": [2.1, 2.1, 2.1, 2.4], "900 K": [2.7, 2.7, 2.7, 3.0]}, "seebeck_mass_in_electron_masses": {"300 K": [3.8, 3.8, 3.8, 4.0], "600 K": [3.6, 3.6, 3.6, 3.4], "900 K": [3.1, 3.1, 3.0, 2.8]}, "highest_power_factor_over_relaxation_time_1e10_W_per_m_K2_s": {"300 K": 19, "600 K": 31, "900 K": 32}, "doping_at_that_power_factor_per_cm3": {"300 K": 5e+20, "600 K": 8e+20, "900 K": 9e+20}, "seebeck_coefficient_at_that_power_factor_microvolt_per_K": {"300 K": -151, "600 K": -182, "900 K": -192}, "gap_of_these_bands_eV": 4.59}, "structure": {"cell": {"a": 15.259, "b": 6.429, "c": 7.032, "beta": 98.06}, "sites": [["Sm", "8f", 0.1073, 0.2072, 0.0778], ["S", "4e", 0, 0.9347, 0.25], ["Cl", "8f", 0.0885, 0.3952, 0.4245], ["Cl", "8f", 0.2202, 0.0804, 0.8198]], "relaxed_in": "r²SCAN", "starting_structure": "a measured one from the Crystallography Open Database"}, "ground_state": {"method": "r²SCAN", "program": "our DFT code", "energy_above_hull_meV_per_atom": 2, "magnetic_order_without_4f_moments": "none"}, "notes_on_the_results": {"notes": ["The bands are r²SCAN's, corrected by a fit to HSE06's own levels at 56 k-points. Near the edges the fit misses a point that is left out of it by about 2 meV, on average.", "The bands have a gap of 4.59 eV, against a gap of 3.93 eV in r²SCAN. The 4f electrons of Sm are held in the core. That leaves out their moments, which would scatter the carriers, and their levels, which may lie in the gap and trap them.", "Within 0.3 eV of their bottom, the conduction bands have minima at a point near k = (0.73, 0, 0.23) (2 valleys), at the zone-boundary point k = (0, 0, 0.5) (one valley, 0.04 eV higher) and at the zone-boundary point k = (0.5, 0.5, 0) (one valley, 0.07 eV higher). Here k is in the reciprocal axes of the conventional cell. Valleys with a barrier of under 15 meV between them count as one.", "These bands leave out spin–orbit coupling, which our DFT code can't give with the PAW files that we made to hold 4f in the core. It would change the coefficient wherever it splits or moves a band's edge. In VASP's r²SCAN, the bands have a gap of 3.90 eV with it, and a gap of 3.92 eV without."]}, "run_times": {"this_property": ["Our DFT code, r²SCAN single point with band energies, 3 runs (14 atoms, 30 k-points): from 13 s (bands at 5 k-points) to 31 s (bands at 37 k-points) on 4 vCPUs (Intel Xeon), summing to 65 s.", "Our DFT code, r²SCAN single point with band energies, 2 runs (14 atoms, 30 k-points): 11 s (bands at 63 k-points) and 33 s (bands at 174 k-points) on 16 vCPUs (Intel Xeon).", "Gaussian-process model of a hybrid's correction to the bands, 3 runs: 1 to 2 s each on 4 vCPUs (AMD EPYC), summing to 4 s.", "Our DFT code, HSE06 single point with band energies, 2 runs (14 atoms, 18 k-points, light settings): 2.6 min (bands at 28 k-points) and 3.8 min (bands at 20 k-points) on 16 vCPUs.", "BoltzTraP2, band interpolation and Boltzmann transport (14 atoms, 15 bands, 239 irreducible k-points): 3 s on 4 vCPUs (AMD EPYC).", "BoltzTraP2, band interpolation and search for valleys (14 atoms, 15 bands, 239 irreducible k-points): 2 s on 4 vCPUs (AMD EPYC).", "Together these used 2.0 vCPU-hours."]}}